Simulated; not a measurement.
{"formula": "Mn3AlC", "space_group": "Pm-3m", "property": "altermagnetism and spin splitting", "method": {"name": "r²SCAN", "program": "dft", "known_error": "Its classing of a given order agreed with a second analysis for all 137 antiferromagnets in our tests, so it is as sure as the calculated order and structure."}, "notes": ["The remaining notes are on the crystal's structure and ground state.", "A non-collinear magnetic order, of which none was calculated, may be lower.", "r²SCAN can give a metal moments that are too large, or that the real one lacks, and can choose the wrong order."], "caution": "The crystal's structure or ground state is in some doubt; see the notes after the results.", "values": {"is_altermagnet": false, "largest_spin_moment_within_a_sphere_μB": 2.96}, "measured": ["Measured: ordered moment 1.25 μB (perovskite type, for Mn)."], "structure": {"cell": {"a": 3.957}, "sites": [["Mn", "3c", 0, 0.5, 0.5], ["Al", "1a", 0, 0, 0], ["C", "1b", 0.5, 0.5, 0.5]], "relaxed_in": "r²SCAN", "starting_structure": "a calculated one from the Materials Project"}, "ground_state": {"method": "r²SCAN", "program": "dft", "energy_above_hull_meV_per_atom": 0, "magnetic_order": "antiferromagnetic"}, "notes_on_the_results": {"notes": ["In the calculated order, spins are opposed in 1/3 of the Mn–Mn pairs at 2.80 Å and in 1/3 at 3.96 Å. The real crystal's pattern can be another.", "It isn't an altermagnet, since a translation takes one spin's atoms to the other's, which makes the two spins' bands the same at every k-point. None of the orders that were searched is one.", "The remaining notes are on the crystal's structure and ground state.", "In its magnetic order, a distortion strains the crystal by up to 1.8% and shifts atoms by up to 0.03 Å, which is averaged out in the structure that is given."]}}